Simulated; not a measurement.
{"formula": "YPdP", "space_group": "P2_1/m", "property": "plasma frequency and Fermi velocity", "method": {"name": "r²SCAN", "program": "The DFT code and BoltzTraP2 26.3.1", "known_error": "In our tests on 28 metals, its plasma frequencies missed the measured ones by 13% in the median and were mostly too high, most of all in the magnets Fe and FeSn, at 1.7 and 2.6 times the measured."}, "notes": ["BoltzTraP2 interpolated the bands from 1260 irreducible k-points. The sums over the Fermi surface are at 300 K, without spin–orbit coupling. The plasma frequency is Drude's, unscreened. All electrons are taken to have one mean free path λ, which isn't calculated. Correlations that make electrons heavier are left out."], "caution": "Some of these results are doubtful; see the notes after them.", "structure": {"cell": {"a": 6.862, "b": 4.012, "c": 11.715, "beta": 90.63}, "sites": [["Y", "2e", 0.0313, 0.25, 0.1231], ["Y", "2e", 0.1662, 0.25, 0.4224], ["Y", "2e", 0.5354, 0.25, 0.2074], ["Pd", "2e", 0.1254, 0.25, 0.7067], ["Pd", "2e", 0.5036, 0.25, 0.5923], ["Pd", "2e", 0.6483, 0.25, 0.9575], ["P", "2e", 0.2529, 0.25, 0.9192], ["P", "2e", 0.7512, 0.25, 0.4123], ["P", "2e", 0.7581, 0.25, 0.7496]], "relaxed_in": "r²SCAN", "starting_structure": "a calculated one from the Alexandria database"}, "values": {"plasma_frequency_eV": 1.03, "rms_fermi_velocity_1e5_m_per_s": 2.58, "resistivity_times_mean_free_path_1e-16_ohm_m2": 133, "lowest_plasma_frequency_eV": 0.74, "highest_plasma_frequency_eV": 1.17, "resistivity_times_mean_free_path_along_best_axis_1e-16_ohm_m2": 100, "resistivity_times_mean_free_path_along_worst_axis_1e-16_ohm_m2": 260}, "ground_state": {"method": "r²SCAN", "program": "dft", "energy_above_hull_meV_per_atom": 18, "magnetic_order": "none"}, "notes_on_the_results": {"notes": ["The plasma frequency is 1.17 eV along b, 1.12 at 10° from [10−1] and 0.74 at 19° from [101], with a root mean square of 1.03. On their own k-mesh, these sums have 0.11 states per eV and atom at the Fermi level.", "The resistivity times λ is 100 × 10⁻¹⁶ Ω m² along b, 115 at 17° from [10−1] and 260 at 12° from [101], with a harmonic mean of 133.", "In this method it has few carriers, whose number rests on a slight overlap of the bands, so these figures are only rough.", "The remaining notes are on the crystal's structure and ground state.", "The crystal lies 18 meV per atom above another structure of this formula, one built by analogy with a form of YNiP, in space group P6_3/mmc."]}, "run_times": {"this_property": ["r²SCAN single point with band energies, 8 runs (18 atoms, 144 k-points): from 21 s (bands at 630 k-points) to 46 s (bands at 481 k-points) on 16 vCPUs, summing to 4.4 min.", "BoltzTraP2, band interpolation and Boltzmann transport, 4 runs (18 atoms): from 1 s (5 bands, 72 irreducible k-points) to 6 s (6 bands, 1,260 irreducible k-points) on 4 vCPUs (AMD EPYC), summing to 11 s.", "Together these used 71 vCPU-minutes."]}}